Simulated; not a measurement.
{"film": "amorphous In–Ga–Zn oxide (In:Ga:Zn = 5:1:6)", "defect": "a proton", "series": "Protons in whole cells of amorphous In–Ga–Zn oxides, from film to film", "method": "Plane-wave PAW DFT in our DFT code, at the one k-point (¼, ¼, ¼) and at the film's own fixed lattice. r²SCAN found the structures, with the middle of a smooth cutoff at 330 eV in the searches and then at 540 eV. HSE06, DD-PBE0 and HISS are single points at those structures, at 510 eV. DD-PBE0 has 1/ε∞ = 0.256 of exact exchange, by the film's calculated ε∞, and HISS is a double range-separated hybrid. An even number of electrons was relaxed without spin, and then tested for a lower magnetic state in r²SCAN, but not in the hybrids. \"HSE06, relaxed\" has each structure converged again in HSE06. The search alone was at the k-point (½, ½, ½). A site is named by the metals about its O in the perfect film. The proton was relaxed from three starts on every O, and from more on the lower ones, with no anneal of the film. The hydride was relaxed in holes throughout the cell, and again about the lowest. A minimum or a hop wasn't kept if its atoms that move over 0.5 Å are 20 or more, and form a chain across the cell, and so join their own images. A glass can relax for good when it's disturbed. So at low or limiting minima the defect was undone and the film relaxed, and any gain of over 0.05 eV was added back there, and at each minimum that is nearer to that film than to the first. That test can miss a gain, so a low site may still owe some of its depth to one. It can also find a gain that a form hadn't taken, which puts that form too high. At −1, H was also searched throughout the cell as a hydroxyl beside two electrons that metals trap, mostly by drawing two metals together as the O between them made way. That search was at (¼, ¼, ¼), and passed over any form whose undoing left the glass itself lower. Each such form has its own correction for images. It had no hops, so how fast it arises is unknown. Hops between those minima were then tried in rounds, the likeliest to carry the flow first, by nudged elastic bands or from guessed saddles, and each saddle was converged and relaxed down both sides. It gets the lesser of their gains, and lies no lower than either. A converged elastic band also joins its own ends, at its top, and a low one that failed to was run longer, with twice the images. A band can step over a narrow saddle or a gain, or pass through a minimum or a hop that spans the cell, and so may join its ends too low. The search paired only minima whose O lie within 3.5 Å in the perfect film, and tried at most two hops between two O. But the film can shift two O together, so a last stage also allowed pairs whose O lie further apart, and any hop that was guessed to be low. It tried those that were likely to lower the way across, in up to six rounds. The long-range barrier is the top of the lowest way that was found from a site to its own periodic image, over the cell's lowest site, without the zero-point energy. The diffusivity D is that of one defect in equilibrium on the whole periodic network, as the mean of three axes. The search aims at the lowest way in any direction, so D is often that of one channel, which repeats from cell to cell. Rates are from harmonic transition-state theory with quantum modes and no thermal expansion, times Skodje and Truhlar's tunnelling factor for a parabolic barrier. A prefactor is one saddle's rate divided by exp(−barrier/kT), so it includes the zero-point energy, which the barrier leaves out. Every method's rate has r²SCAN's prefactor, in which any other mode within 15 cm⁻¹ of zero counts as 15. The modes are the whole cell's, at the search's settings. A site's share of the time includes its vibrations' free energy, and a rate from the lowest site counts only for that site's share. Only the sites and saddles that matter most were converged at 540 eV, and have their own hybrids and modes. The rest keep the search's energies, moved as those moved on average, though a hybrid can reorder them by a few tenths of an eV. A linear fit of ours, of the hybrids' energies to interatomic distances, then picked any further minima of charge +1 that a hybrid might put under the lowest, and up to three of those were converged too. One was passed over if it lay in another relaxed film, or if its own or a neighbour's undoing showed a gain in r²SCAN, or by that fit one of over half its depth in a hybrid. No value is the fit's. It also picked saddles to converge, where their assumed heights made a hybrid's way across seem too low or too high. A step's free energy is never taken as lower than that of either end. Where unconverged minima more than halved D in that way, the weightiest were converged too. A missed hop would make D too low, and a missed deeper site too high. A real film also has rarer and deeper sites than one cell, and other defects that trap, so fewer defects should move more slowly there. A formation energy has the Fermi level at the same method's conduction edge, with the atoms at rest, counts O from ½O₂ and H from ½H₂, and has Kumagai and Oba's correction for a charge's images, as the mean over the cell's converged structures at that charge. The level is the Fermi level at which the lowest forms that were found at the two charges tie, wherever they lie in the cell. It's counted from that edge, so one in the gap is negative. D at the edge is for the Fermi level at the conduction edge, if the proton freely becomes the cell's lowest hydride or, where that was searched, its lowest hydroxyl beside two trapped electrons, which are assumed not to move. It counts H's own three modes in each. A hydride can in fact hop, which may raise it by several decades where the (+1/−1) level is in the gap, while a lower form at −1 would lower it. In, Ga and Zn count as bonded to O within 2.65, 2.35 and 2.5 Å, and to H within 2.45, 2.2 and 2.25. A bond to O is broken or made if it passes that by 0.15 Å on both sides.", "film's_making": "The film is modelled by 7 cubic, periodic and stoichiometric cells of 162 atoms, with no surface and no hydrogen of their own. A learned potential cooled each from a melt, at 10 K/ps from 1,900 to 700 K, at no pressure. 1 more of this film's cells was dropped for beginning to crystallise. r²SCAN relaxed the cells to zero pressure, though a cube keeps a shear stress of about 1 GPa, and aged them: it put a vacancy (neutral, and +2) or a proton at each O, or a hydride beside each metal atom, relaxed, undid that and relaxed again, and kept any form that was over 0.04 eV lower with no O–O or metal–metal bond. A wider search can still find lower ones. A sputtered or ALD film isn't made so, and its structure may differ.", "known_errors": "In six cells of different compositions, r²SCAN's search went on with more starts at every O and about 70% more hops, but within its limits on which minima it pairs. That moved the barrier by at most 0.04 eV (3%), and D at 300 °C by at most 0.4 of a decade. An anneal by a learned potential, of 32 ps at up to 900 K, then led to a deeper site in two, by 0.12 and 0.18 eV (9 and 15% of the barrier, and about a decade in D), or in all six, by up to 0.5, if changes that span the cell count. In 14 cells the lowest site and the two weightiest saddles were converged again in a cell eight times as large, in r²SCAN at the lower cutoff and with no new search. The heights of 27 saddles moved by 0.12 eV (root mean square; 9% of the mean barrier), and by up to 0.3, while 1 didn't converge. None of those cells was of lowered density. Some of a site's depth in a hybrid may be a gain of the film's that r²SCAN lacks. The remaining tests were of single hops in such films. At the full cutoff and with opposite finite differences, 12 hops' r²SCAN prefactors moved by 0.08 of a decade (root mean square; 20%), but the harmonic approximation itself wasn't tested. At the same structures, 31 r²SCAN barriers differed in VASP by 0.05 eV (root mean square; 6%). Against the RPA at the same structures, 36 barriers of defects with H were on average 12% lower in r²SCAN, and 7 to 8% in HSE06 and DD-PBE0, while HISS's scattered by 12%. For 24 of bare vacancies, the root mean square difference was 5% in HSE06 and DD-PBE0, 10% in r²SCAN and 14% in HISS.", "lab_check": "For H⁺ in crystalline In₂O₃, HSE06's diffusivity at 450 °C was 6 times the measured one, within our bar of 30 times, but its activation energy was 44% (0.21 eV) too high, which misses our bar of 25%. In amorphous InGaZnO₄, HSE06's diffusivity (a geometric mean of eight cells) was off from four measured ones by a factor of 12 (from the logarithms' root mean square), within the bar of 30, being about 12 times too low at 100 °C and 19 times too high at 400. Its activation energy was 54% (0.44 eV) over the slope through those four, which misses the bar of 25%, and the other methods' were 46 to 68% over. The search was widened after the first comparison, in which HSE06 had a factor of 14 and 61%. The four are from one study, by way of a later paper's figure, of films rich in H whose ratio we took to be 1:1:1, and don't lie on one line: deuterium's slope up to 200 °C is 0.89 eV, and H's from 300 °C is 1.29. In crystalline ZnO, where we set no bar as measured slopes disagree, HSE06's diffusivity at 300 °C was about 85 times two measured ones, which traps may lower. Models of films' anneals and transistors' drift that were built on like calculations have missed their tests against measurements.", "cell": {"name": "cell 4", "atoms": "In30 Ga6 Zn36 O90", "side_Å": 12.75, "film's_density_g/cm³": 6.14, "defects_per_cm³": "5e+20"}, "search": "408 relaxations and 369 tried hops (9 of them in the last stage) gave 328 minima and 322 saddles that were kept. Of those, 7 sites and 12 tops were converged at 540 eV and kept, which in r²SCAN at 300 °C have 84% of the defect's time and 72% of the resistance. The main ones are given.", "lowest_sites": [{"site": "O 116 (InZn2)", "hydrogen": [{"nearest_O_Å": 0.973, "next_O_Å": 2.11, "between_those_O_Å": 3.01, "nearest_O's_metals": "Zn at 2.00 Å (4 O), In at 2.29 Å (6 O), In at 2.65 Å (5 O)", "Bader_charge_e": 0.57}], "film's_change": {"furthest_move": "Zn by 1.04 Å", "move_over_0.5_Å": "2 Zn and 1 O", "bonds_broken": "1 In–O and 2 Zn–O", "bonds_made": "2 Zn–O"}, "over_the_lowest_eV": {"r²SCAN": 0.0, "HSE06": 0.0, "DD-PBE0": 0.0, "HISS": 0.0, "HSE06, relaxed": 0.0}, "share_of_the_defect's_time_in_r²SCAN": {"100 °C": "54%", "400 °C": "21%"}}, {"site": "O 116 (InZn2)", "hydrogen": [{"nearest_O_Å": 0.967, "next_O_Å": 2.37, "between_those_O_Å": 3.07, "nearest_O's_metals": "Zn at 2.07 Å (4 O), Zn at 2.08 Å (4 O), In at 2.30 Å (5 O)", "Bader_charge_e": 0.57}], "film's_change": {"furthest_move": "Zn by 1.00 Å", "move_over_0.5_Å": "1 Zn and 1 O", "bonds_broken": "1 In–O and 1 Zn–O", "bonds_made": "1 Zn–O"}, "over_the_lowest_eV": {"r²SCAN": 0.07, "HSE06": 0.02, "DD-PBE0": 0.02, "HISS": 0.01, "HSE06, relaxed": 0.02}, "share_of_the_defect's_time_in_r²SCAN": {"100 °C": "17%", "400 °C": "16%"}}], "lowest_way_across_in_r²SCAN": {"steps": 16, "sites": "O 156 (InZn3), O 153 (In2Zn), O 134 (In2Zn2), O 122 (InZn2), O 102 (In3Zn), O 126 (In2Zn2), O 85 (In2Zn2), O 86 (In2Zn), O 161 (InZn3), O 156 (InZn3)"}, "limiting_steps": [{"step": "the proton moves to another O", "top": "a saddle", "sites": ["In2Zn2", "In3"], "H_moves_Å": 2.09, "film's_change": {"furthest_move": "O by 0.46 Å", "bonds_made": "1 Zn–O"}, "hydrogen": [{"nearest_O_Å": 1.157, "next_O_Å": 1.33, "between_those_O_Å": 2.4, "nearest_O's_metals": "In at 2.15 Å (6 O), In at 2.17 Å (5 O), In at 2.29 Å (5 O)", "Bader_charge_e": 0.59}], "atoms_within_3.5_Å_of_the_moving_H_xyz": "H 0.00 0.00 0.00; O 0.13 -0.84 0.78; O 0.36 1.18 -0.50; In 2.02 0.44 0.60; Zn -0.86 1.83 0.89; O -2.53 0.88 0.28; O -0.95 -1.60 -2.06; In -2.53 -0.68 -1.14; O -0.22 1.34 2.69; In 0.84 -2.85 0.53; In -0.35 -0.94 2.90; O 2.57 -1.65 1.41; O -2.64 -2.08 0.61", "imaginary_wavenumber_cm⁻¹": 983, "over_the_lowest_site_eV": {"r²SCAN": 1.12, "HSE06": 1.16, "DD-PBE0": 1.18, "HISS": 1.28, "HSE06, relaxed": 1.17}, "prefactor_from_r²SCAN's_lowest_site_THz": {"100 °C": 1300.0, "200 °C": 500.0, "300 °C": 280.0, "400 °C": 190.0}, "share_of_the_network's_resistance_in_r²SCAN": {"100 °C": "45%", "400 °C": "15%"}}, {"step": "the proton moves to another O", "top": "a saddle", "sites": ["In2Zn", "InZn3"], "H_moves_Å": 2.96, "film's_change": {"furthest_move": "Zn by 0.38 Å", "bonds_broken": "1 Zn–O"}, "hydrogen": [{"nearest_O_Å": 1.206, "next_O_Å": 1.28, "between_those_O_Å": 2.46, "nearest_O's_metals": "Zn at 2.00 Å (4 O), Zn at 2.02 Å (4 O), In at 2.34 Å (6 O)", "Bader_charge_e": 0.57}], "atoms_within_3.5_Å_of_the_moving_H_xyz": "H 0.00 0.00 0.00; O -1.04 -0.54 -0.27; O 1.24 0.23 0.22; Zn 0.60 -1.72 -0.41; Zn -1.40 1.34 -0.84; O -0.98 2.36 0.73; In 1.01 1.87 1.63; O -0.07 1.69 -2.19; O 1.66 -1.34 -1.97; Zn 1.16 0.28 -2.90; O -0.05 -3.09 0.69; O -0.14 0.91 3.07; In 3.19 -0.07 -0.88; In -2.10 1.06 2.38; Zn 1.46 2.69 -1.46; Zn -1.77 -2.53 1.44; In -3.30 -0.71 -0.84", "imaginary_wavenumber_cm⁻¹": 1112, "over_the_lowest_site_eV": {"r²SCAN": 1.24, "HSE06": 1.33, "DD-PBE0": 1.35, "HISS": 1.5, "HSE06, relaxed": 1.33}, "prefactor_from_r²SCAN's_lowest_site_THz": {"100 °C": 10000.0, "200 °C": 2900.0, "300 °C": 1400.0, "400 °C": 880.0}, "share_of_the_network's_resistance_in_r²SCAN": {"100 °C": "9%", "400 °C": "16%"}}, {"step": "the proton moves to another O", "top": "a saddle", "sites": ["In2Zn", "In2Zn2"], "H_moves_Å": 1.43, "film's_change": {"furthest_move": "Zn by 0.66 Å", "move_over_0.5_Å": "1 Zn and 1 O", "bonds_broken": "1 Zn–O", "bonds_made": "1 In–O and 1 Zn–O"}, "hydrogen": [{"nearest_O_Å": 1.152, "next_O_Å": 1.34, "between_those_O_Å": 2.46, "nearest_O's_metals": "Zn at 1.95 Å (4 O), Zn at 2.28 Å (5 O), In at 2.36 Å (6 O), In at 2.38 Å (5 O)", "Bader_charge_e": 0.59}], "atoms_within_3.5_Å_of_the_moving_H_xyz": "H 0.00 0.00 0.00; O -0.43 -0.91 -0.57; O 0.60 1.17 0.27; Zn 0.71 -1.84 0.71; In 0.14 0.97 -1.90; O 0.17 -1.03 2.42; Zn -2.63 -0.41 -0.85; Zn -0.08 2.14 1.83; O -1.99 1.12 -1.83; O 2.46 -1.68 -0.06; O 2.31 0.53 -1.84; In -1.79 -0.42 2.50; In 2.74 1.51 0.12; O -2.00 1.63 2.12; O -3.09 -1.02 0.95; Ga 2.53 -1.34 -1.85; In -0.69 -2.54 -2.28", "imaginary_wavenumber_cm⁻¹": 740, "over_the_lowest_site_eV": {"r²SCAN": 1.23, "HSE06": 1.27, "DD-PBE0": 1.29, "HISS": 1.38, "HSE06, relaxed": 1.28}, "prefactor_from_r²SCAN's_lowest_site_THz": {"100 °C": 7700.0, "200 °C": 3300.0, "300 °C": 1900.0, "400 °C": 1300.0}, "share_of_the_network's_resistance_in_r²SCAN": {"100 °C": "10%", "400 °C": "10%"}}, {"step": "the proton moves to another O, with its O–H bond whole at the top", "top": "a saddle", "sites": ["In2Zn", "InZn3"], "H_moves_Å": 1.61, "film's_change": {"furthest_move": "Zn by 0.59 Å", "move_over_0.5_Å": "1 Zn and 1 O", "bonds_broken": "1 Zn–O"}, "hydrogen": [{"nearest_O_Å": 0.978, "next_O_Å": 2.13, "between_those_O_Å": 2.97, "nearest_O's_metals": "Zn at 2.03 Å (4 O), Zn at 2.11 Å (4 O), In at 2.20 Å (6 O)", "Bader_charge_e": 0.59}], "atoms_within_3.5_Å_of_the_moving_H_xyz": "H 0.00 0.00 0.00; O 0.07 0.68 -0.71; Zn -1.86 0.39 0.88; O -1.31 -1.50 0.77; O 1.46 -0.46 1.50; Zn 1.44 -0.57 -1.72; Zn 0.48 -2.10 1.11; Zn 1.60 1.84 -0.05; O -0.90 1.57 2.03; O 1.70 -2.09 -0.58; In -1.33 0.66 -2.41; O -2.81 0.29 -0.85; O 2.81 0.67 -1.02; In 1.06 1.04 2.94; O 0.50 -0.29 -3.32; In 3.27 -0.90 0.49", "imaginary_wavenumber_cm⁻¹": 84, "over_the_lowest_site_eV": {"r²SCAN": 1.01, "HSE06": 1.05, "DD-PBE0": 1.06, "HISS": 1.12, "HSE06, relaxed": 1.06}, "prefactor_from_r²SCAN's_lowest_site_THz": {"100 °C": 11.0, "200 °C": 11.0, "300 °C": 10.0, "400 °C": 10.0}, "share_of_the_network's_resistance_in_r²SCAN": {"100 °C": "8%", "400 °C": "7%"}, "sets_the_barrier_in": ["HSE06", "DD-PBE0", "HSE06, relaxed"]}, {"step": "the proton moves to another O", "top": "a saddle", "sites": ["InZn3", "InZn3"], "H_moves_Å": 1.83, "film's_change": {"furthest_move": "Zn by 0.65 Å", "move_over_0.5_Å": "1 Zn"}, "hydrogen": [{"nearest_O_Å": 1.136, "next_O_Å": 1.33, "between_those_O_Å": 2.45, "nearest_O's_metals": "Zn at 2.04 Å (4 O), Zn at 2.05 Å (4 O), In at 2.13 Å (6 O), Zn at 2.35 Å (5 O)", "Bader_charge_e": 0.6}], "atoms_within_3.5_Å_of_the_moving_H_xyz": "H 0.00 0.00 0.00; O 0.42 0.92 -0.51; O -0.67 -0.91 0.71; Zn -1.36 1.01 1.02; Zn 1.01 -1.63 1.37; Zn 1.88 -0.16 -1.47; O -2.37 0.75 -0.66; In -0.82 1.12 -2.23; O 2.02 -0.04 1.79; O 2.22 -1.66 -0.34; Zn 1.90 2.11 0.25; O -0.36 2.05 2.26; In -2.77 -1.24 0.60; O 1.04 0.15 -3.13", "imaginary_wavenumber_cm⁻¹": 485, "over_the_lowest_site_eV": {"r²SCAN": 1.02, "HSE06": 1.04, "DD-PBE0": 1.05, "HISS": 1.16, "HSE06, relaxed": 0.97}, "prefactor_from_r²SCAN's_lowest_site_THz": {"100 °C": 450.0, "200 °C": 230.0, "300 °C": 150.0, "400 °C": 110.0}, "share_of_the_network's_resistance_in_r²SCAN": {"100 °C": "2%", "400 °C": "1%"}, "sets_the_barrier_in": ["r²SCAN"]}, {"step": "the proton moves to another O, with its O–H bond whole at the top", "top": "a saddle", "sites": ["In2Zn2", "InGaZn"], "H_moves_Å": 2.83, "film's_change": {"furthest_move": "Zn by 0.86 Å", "move_over_0.5_Å": "2 Zn, 2 In and 4 O", "bonds_broken": "2 In–O and 2 Zn–O", "bonds_made": "2 In–O and 1 Zn–O"}, "hydrogen": [{"nearest_O_Å": 0.977, "next_O_Å": 1.94, "between_those_O_Å": 2.73, "nearest_O's_metals": "Zn at 1.95 Å (3 O), In at 2.32 Å (6 O), In at 2.52 Å (6 O)", "Bader_charge_e": 0.58}], "atoms_within_3.5_Å_of_the_moving_H_xyz": "H 0.00 0.00 0.00; O 0.24 0.19 0.93; O -1.16 -1.25 -0.92; O -0.70 1.50 -1.38; Zn 2.13 -0.01 0.49; In -1.91 1.37 0.36; In -1.15 -1.59 1.44; Ga -0.68 -0.14 -2.39; O 2.37 -1.42 -0.73; O -2.45 0.01 1.87; O 0.28 -3.01 1.28; O 1.00 0.18 -3.24; Zn -0.92 0.82 3.17", "imaginary_wavenumber_cm⁻¹": 125, "over_the_lowest_site_eV": {"r²SCAN": 1.08, "HSE06": 1.08, "DD-PBE0": 1.1, "HISS": 1.2, "HSE06, relaxed": 1.08}, "prefactor_from_r²SCAN's_lowest_site_THz": {"100 °C": 140.0, "200 °C": 120.0, "300 °C": 120.0, "400 °C": 120.0}, "share_of_the_network's_resistance_in_r²SCAN": {"100 °C": "0%", "400 °C": "0%"}, "sets_the_barrier_in": ["HISS"]}], "long-range_barrier_eV": {"r²SCAN": 1.02, "HSE06": 1.05, "DD-PBE0": 1.06, "HISS": 1.2, "HSE06, relaxed": 1.06}, "its_range_across_methods": {"eV": 0.19, "percent_of_their_mean": 17}, "that_barrier_plus_the_lowest_site's_formation_energy_eV": {"r²SCAN": -0.13, "HSE06": 0.07, "DD-PBE0": 0.4, "HISS": 0.52, "HSE06, relaxed": 0.11}, "level_(+1/−1)_between_the_lowest_forms,_with_H⁻_alone_at_−1,_from_the_conduction_edge_eV": {"r²SCAN": 1.1, "HSE06": 1.0, "DD-PBE0": 0.68, "HISS": 0.68, "HSE06, relaxed": 0.97}, "that_level_with_the_lower_of_H⁻_and_a_hydroxyl_beside_two_trapped_electrons_eV": {"r²SCAN": 0.9, "HSE06": 0.7, "DD-PBE0": 0.38, "HISS": 0.44, "HSE06, relaxed": 0.67}, "methods_agree_on_that_one's_sign": true, "diffusivity": {"100 °C": {"log10_of_D_in_cm²/s": {"r²SCAN": -14.3, "HSE06": -15.1, "DD-PBE0": -15.2, "HISS": -16.6, "HSE06, relaxed": -15.1}, "range_in_decades": 2.3, "log10_of_D_at_the_edge": "the same", "proton's_over_deuteron's_in_r²SCAN": 2.9}, "200 °C": {"log10_of_D_in_cm²/s": {"r²SCAN": -11.5, "HSE06": -12.2, "DD-PBE0": -12.3, "HISS": -13.4, "HSE06, relaxed": -12.2}, "range_in_decades": 1.8, "log10_of_D_at_the_edge": "the same", "proton's_over_deuteron's_in_r²SCAN": 2.2}, "300 °C": {"log10_of_D_in_cm²/s": {"r²SCAN": -9.8, "HSE06": -10.3, "DD-PBE0": -10.4, "HISS": -11.3, "HSE06, relaxed": -10.3}, "range_in_decades": 1.5, "log10_of_D_at_the_edge": "the same", "proton's_over_deuteron's_in_r²SCAN": 1.8}, "400 °C": {"log10_of_D_in_cm²/s": {"r²SCAN": -8.6, "HSE06": -9.0, "DD-PBE0": -9.1, "HISS": -9.8, "HSE06, relaxed": -9.0}, "range_in_decades": 1.3, "log10_of_D_at_the_edge": "the same", "proton's_over_deuteron's_in_r²SCAN": 1.7}}, "Arrhenius_fit_of_D": {"activation_energy_eV": {"r²SCAN": 0.95, "HSE06": 1.0, "DD-PBE0": 1.02, "HISS": 1.12, "HSE06, relaxed": 1.01}, "log10_of_D0_in_cm²/s": {"r²SCAN": -1.5, "HSE06": -1.5, "DD-PBE0": -1.4, "HISS": -1.4, "HSE06, relaxed": -1.5}}, "notes": ["The defect was undone at 42 minima of charge +1, and the film gained under 0.05 eV at each.", "At 1 of the converged sites and tops the run in relaxed HSE06 failed or moved away, so the HSE06 single point stands in, plus the others' mean change on relaxing."], "run_times": ["rough r²SCAN relaxations of a search, in our DFT code, 3 runs (162 atoms): 30 to 90 s each on 8 vCPUs (AMD EPYC, Intel Xeon).", "rough r²SCAN searches for saddles, from guesses or nudged elastic bands, with their descents, in our DFT code, 116 runs (163 atoms): 34 to 128 s each on one H200.", "rough r²SCAN searches for saddles, from guesses or nudged elastic bands, with their descents, in our DFT code, 4 runs (163 atoms): 26 to 46 s each on one H100.", "rough r²SCAN relaxations of a search, in our DFT code, 45 runs (162 atoms): 7 to 25 s each on one H200.", "rough r²SCAN searches for saddles, from guesses or nudged elastic bands, with their descents, in our DFT code, 9 runs (163 atoms): 116 to 1,687 s each on 8 vCPUs (AMD EPYC, Intel Xeon).", "r²SCAN relaxation and single point, in our DFT code, 7 runs (163 atoms): 12 to 20 s each on one H200.", "single points in HSE06, DD-PBE0, HISS, with the search for lower states, in our DFT code, 16 runs (163 atoms): 39 to 62 s each on one H200.", "HSE06 relaxation and single point, in our DFT code, 7 runs (163 atoms): 20 to 33 s each on one H200.", "the whole cell's rough r²SCAN force constants, by finite differences, in our DFT code, 16 runs (163 atoms): 120 to 178 s each on one H200.", "r²SCAN saddle search and single point, in our DFT code, 9 runs (163 atoms): 15 to 22 s each on one H200.", "HSE06 saddle search and single point, in our DFT code, 8 runs (163 atoms): 26 to 69 s each on one H200.", "the molecule H₂ in each method, in our DFT code (2 atoms): 73 s on one H200.", "r²SCAN saddle search and single point, in our DFT code, 3 runs (163 atoms): 191 to 416 s each on 8 vCPUs (AMD EPYC, Intel Xeon).", "single points in HSE06, DD-PBE0, HISS, with the search for lower states, in our DFT code, 3 runs (163 atoms): 44 to 57 s each on one H100.", "HSE06 saddle search and single point, in our DFT code, 3 runs (163 atoms): 32 to 37 s each on one H100.", "the whole cell's rough r²SCAN force constants, by finite differences, in our DFT code, 3 runs (163 atoms): 143 to 178 s each on one H100."]}